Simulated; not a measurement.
{"formula": "NdScO3", "space_group": "Pnma", "property": "the electronic and static permittivities, Born charges and optical vibrations at Γ", "method": {"name": "the dielectric response, starting from the crystal as relaxed in PBE0", "program": "our DFT code", "run_in": "PBE0", "by_quantity": ["birefringence: PBE0, of the electrons alone, at long wavelengths; in size", "refractive index: PBE0, of the electrons alone, at long wavelengths"], "in_general": "Perturbation theory gives the electronic permittivity and, except in most magnets, the Born charges. Where it can't take the ground state's functional, another stands in. Harmonic vibrations give the ions' part. Against measurements, r²SCAN's electronic permittivity was typically 5% off (HSE06's 2%), at worst 31% high or 66% low, and the top frequency 3%. Across 120 crystals, r²SCAN's static permittivity was typically 4% off below 20, and 21% above. Our DFT code gives the electrons' response and force constants. A repeat uses VASP. Our own scripts take slopes where runs give only forces or Berry phases, impose symmetry and sum rules, find the modes, and apply Gonze and Lee's formulas.", "caveats": ["Our DFT code calculated the response to a field and the vibrations at Γ by perturbation theory in PBE0, for the relaxed crystal. The force constants come from a coarser k-mesh than usual, and are corrected by the change that r²SCAN shows between the two. The field's k-mesh was a little too coarse. So the response is corrected by two thirds of the change that r²SCAN shows from that mesh to a converged one, since HSE06's electronic permittivity changed by about that share in our tests.", "Our PAW files hold the 4f electrons of Nd in the core, as those of a trivalent ion, so its 4f moments and levels are left out unless a method treats that shell by name."]}, "structure": {"cell": {"a": 5.791, "b": 8.008, "c": 5.57}, "sites": [["Nd", "4c", 0.0559, 0.25, 0.4842], ["Sc", "4a", 0, 0, 0], ["O", "4c", 0.4589, 0.25, 0.6087], ["O", "8d", 0.2003, 0.5576, 0.6993]], "relaxed_in": "PBE0", "starting_structure": "a measured one from the Crystallography Open Database"}, "values": {"electronic_permittivity": 4.22, "static_permittivity": 23.1, "refractive_index": 2.054, "birefringence": 0.048, "lowest_optical_vibration_at_Γ_in_cm⁻¹": 91, "highest_vibration_at_Γ_without_the_longitudinal_shift_in_cm⁻¹": 675, "highest_vibration_at_Γ_with_the_longitudinal_shift_in_cm⁻¹": 675}, "notes_on_the_results": {"notes": ["Our DFT code calculated the response to a field and the vibrations at Γ by perturbation theory in PBE0, for the relaxed crystal. The force constants come from a coarser k-mesh than usual, and are corrected by the change that r²SCAN shows between the two. The field's k-mesh was a little too coarse. So the response is corrected by two thirds of the change that r²SCAN shows from that mesh to a converged one, since HSE06's electronic permittivity changed by about that share in our tests. Uncorrected, its mean is 4.19.", "Electronic permittivity ε∞, with the ions held: 4.26 along a, 4.10 along b and 4.30 along c, with a mean of 4.22. Well below the gap and above the vibrations, the mean gives a refractive index of 2.054, and the birefringence is 0.048.", "Born charges in e, as means over directions: Nd +3.93, Sc +3.89, O1 −2.62 (principal values −3.05, −2.84 and −1.99), O2 −2.60 (principal values −3.19, −2.44 and −2.16).", "Static permittivity, with the ions free and the cell held: 20.9 along a, 24.1 along b and 24.4 along c, with a mean of 23.1. Of the 18.9 that the ions add to the mean, 3.76 comes from the vibration at 144 cm⁻¹ (kinetic energy 65% O, 22% Nd and 13% Sc), 3.52 from that at 170 cm⁻¹ (54% O, 30% Nd and 15% Sc) and 2.01 from that at 197 cm⁻¹ (40% O, 36% Nd and 24% Sc). The lowest vibration that adds 0.1 or more is at 106 cm⁻¹ (82% Nd and 13% Sc), and adds 0.21. The polar vibrations' mean frequency, weighted by what each adds and taken over inverse squares, is 200 cm⁻¹.", "Optical vibrations at Γ, without the longitudinal shift, run from 91 to 675 cm⁻¹, and number 57. The lowest one's kinetic energy is 82% Nd and 13% O, and the highest one's 100% O. With the field that a long polar wave brings, the polar vibrations reach 672 cm⁻¹ at most, so the highest frequency is still the 675 of one that isn't polar."]}, "run_times": {"this_calculation": ["Our DFT code, PBE0 DFPT Γ-point phonons with their ground state (20 atoms, 18 k-points): 16 min on 16 vCPUs (AMD EPYC).", "Our DFT code, r²SCAN DFPT Γ-point phonons with their ground state, 2 runs (20 atoms): 1.9 min (18 k-points) and 2.2 min (36 k-points) on 16 vCPUs.", "Our DFT code, PBE0 single point (20 atoms, 12 k-points): 22 s on 16 vCPUs (AMD EPYC).", "Our DFT code, PBE0 DFPT permittivity and Born charges with their ground state (20 atoms, 12 k-points): 3.6 min on 16 vCPUs (Intel Xeon).", "Our DFT code, r²SCAN DFPT permittivity and Born charges with their ground state (20 atoms, 12 k-points): 69 s on 4 vCPUs (AMD EPYC).", "Our DFT code, r²SCAN DFPT permittivity and Born charges with their ground state (20 atoms, 36 k-points, 144-point k-mesh for the field's response in a reduced basis): 2.0 min on 16 vCPUs (Intel Xeon).", "Together these used 7.1 vCPU-hours."]}}